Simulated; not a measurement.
{"formula": "Cu2Sb2S5", "space_group": "C2/m", "property": "band gap", "method": {"name": "HSE06, without phonons or spin–orbit coupling", "program": "dft", "known_error": "In our tests HSE06 closed several narrow gaps, of up to 0.3 eV, and an optical one of 0.75 eV. A zero can also be false where the real crystal has a lower symmetry."}, "notes": ["The calculation keeps the crystal's symmetry, so it could miss a gap that needs orbitals or charges to order, or atoms to pair."], "values": {"band_gap_eV": 0.0, "band_gap_with_spin_orbit_eV": null}, "structure": {"cell": {"a": 16.804, "b": 3.809, "c": 6.151, "beta": 98.48}, "sites": [["Cu", "4i", 0.128, 0, 0.8935], ["Sb", "4i", 0.4271, 0, 0.6702], ["S", "2a", 0, 0, 0], ["S", "4i", 0.1512, 0, 0.5417], ["S", "4i", 0.3315, 0, 0.9372]], "relaxed_in": "r²SCAN+rVV10", "starting_structure": "a calculated one from the Alexandria database"}, "ground_state": {"method": "r²SCAN+rVV10", "program": "dft", "energy_above_hull_meV_per_atom": 103, "band_gap_eV": 0.0, "band_gap_with_spin_orbit_eV": 0.0, "magnetic_order": "none"}, "notes_on_the_results": {"notes": ["HSE06 with spin–orbit coupling wasn't run, since so plain a metal would have no gap with it either."]}, "run_times": {"this_property": ["HSE06 single point with band energies (9 atoms, 100 k-points, bands at 11 k-points): 33 s on 16 vCPUs (AMD EPYC).", "HSE06 single point (9 atoms, 100 k-points): 18 s on 16 vCPUs (AMD EPYC).", "Together these used 14 vCPU-minutes."]}}